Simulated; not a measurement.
{"material": "amorphous Zn₀.₇La₀.₃O₀.₈₄N₀.₂₁ on 4H-SiC", "family": "amorphous insulators on GaN and silicon carbide", "design": {"channel": "4H-SiC", "host": "Zn", "guest": "La", "share": 0.3, "nitrogen": 0.2}, "what": "one cell of amorphous Zn₀.₇La₀.₃O₀.₈₄N₀.₂₁", "formula": "La18Zn42N12O51", "method": "Quenched from the melt with the learned potential PET-MAD, which also gave the vibrations, and relaxed with its cell in r²SCAN (our DFT code). The gap with vibrations is from one snapshot, so its difference from the gap at rest is noisy. A gap is at Γ. It passes over one filled level for every 20 anions, and up to as many empty ones that are spread over fewer than ten atoms. The optical permittivity is from r²SCAN in VASP.", "check_against_measurements": {"summary": "Barriers for holes were compared with 18 photoemission values from three groups, mostly of simple oxides on GaN. A change of insulator within one group's values was 0.63 eV off, against 1.03 eV for predicting no change, but among the metal oxides alone it was hardly better than predicting no change. Barriers for electrons failed the same check (1.6 eV off, no better than no change), and oxynitrides, the interface's own dipole and the other properties are unchecked.", "properties": {"barrier for holes": {"bar": "missed, with an error in a change of 0.63 eV, where 0.5 was allowed and predicting no change gives 1.03", "least_change_taken_as_resolved": "0.65 eV"}}, "failed": {"barrier for electrons": "an error in a change of 1.63 eV, against a bar of 0.50 and 1.60 for predicting no change"}}, "known_limit": "Against 12 measured cases on GaN and SiC, ten of this method's conduction edges were within about 0.8 eV, as often high as low. MgO's was about 3 eV too low, and that of an oxide of Al and Ti 1.5 eV too high. So a change in the barrier for electrons between insulators was no better than predicting none.", "caveats": ["By our own rule, a cell is partly crystallised if its cations' strongest Bragg peak is over half a perfect crystal's. Glassy ones have 0.15 to 0.4 of it, and some lie between.", "The hybrid's gaps of these glasses can miss those of real films by about 2 eV either way. Silica's is 9.9 eV against a measured 8.9 (Afanas'ev and Stesmans, 2000), and MgO's barriers on GaN are 2.3 eV for holes and 0.1 for electrons, against a measured 1.2 and 2.8 (Supardan and colleagues, 2019)."], "quench_ps": 14.7, "partly_crystallised": false, "density_g_cm3": 5.522, "optical_permittivity_zz": 4.389, "gap_ev": {"r2scan": 1.756, "hse06": 2.655, "dielectric_dependent_pbe0": 3.201, "dielectric_dependent_pbe0_with_vibrations": 3.163}, "cations": {"La": {"anions_around": 6.167, "median_bond_angstrom": 2.466}, "Zn": {"anions_around": 3.548, "median_bond_angstrom": 1.968}}, "largest_force_left_ev_angstrom": 0.054, "structure_from_learned_potential": {"lattice_angstrom": [[12.316, 0.0, 0.0], [0.0, 12.316, 0.0], [0.0, 0.0, 12.316]], "sites_fractional": [["O", 0.3298, 0.343, 0.6495], ["Zn", 0.6045, 0.2655, 0.3362], ["O", 0.9476, 0.3889, 0.5053], ["Zn", 0.9475, 0.2013, 0.7554], ["Zn", 0.8476, 0.9652, 0.4867], ["Zn", 0.4413, 0.9488, 0.8032], ["La", 0.6868, 0.4005, 0.8095], ["O", 0.717, 0.691, 0.6461], ["N", 0.646, 0.1043, 0.3314], ["Zn", 0.0664, 0.6195, 0.5603], ["Zn", 0.2091, 0.4531, 0.4158], ["Zn", 0.416, 0.3767, 0.9081], ["Zn", 0.4563, 0.4666, 0.377], ["Zn", 0.3403, 0.7871, 0.9008], ["O", 0.6355, 0.4406, 0.0393], ["O", 0.3245, 0.8249, 0.2391], ["La", 0.1123, 0.1163, 0.1444], ["O", 0.464, 0.5763, 0.5813], ["La", 0.3018, 0.6595, 0.5124], ["O", 0.0168, 0.2004, 0.6212], ["O", 0.9931, 0.2509, 0.2469], ["Zn", 0.1698, 0.5384, 0.9385], ["La", 0.1202, 0.0108, 0.8432], ["Zn", 0.3393, 0.2817, 0.4957], ["La", 0.4691, 0.691, 0.19], ["Zn", 0.3622, 0.9293, 0.1057], ["La", 0.1254, 0.0978, 0.4906], ["Zn", 0.8027, 0.983, 0.8147], ["O", 0.0207, 0.5935, 0.8837], ["O", 0.6886, 0.9255, 0.4986], ["Zn", 0.0207, 0.8529, 0.6485], ["O", 0.1174, 0.6724, 0.4154], ["La", 0.873, 0.6802, 0.7894], ["O", 0.7746, 0.5484, 0.8789], ["O", 0.4252, 0.8055, 0.0341], ["O", 0.0245, 0.8274, 0.8077], ["O", 0.6826, 0.2356, 0.9082], ["La", 0.6233, 0.1016, 0.541], ["O", 0.0641, 0.1843, 0.9795], ["O", 0.8897, 0.3245, 0.831], ["N", 0.6895, 0.4389, 0.6118], ["O", 0.7708, 0.8349, 0.8415], ["Zn", 0.6956, 0.5821, 0.0069], ["Zn", 0.5758, 0.0301, 0.9861], ["Zn", 0.8939, 0.2533, 0.5354], ["Zn", 0.242, 0.8703, 0.6492], ["O", 0.1555, 0.7349, 0.6419], ["Zn", 0.3822, 0.5806, 0.843], ["O", 0.922, 0.6106, 0.2154], ["O", 0.323, 0.8505, 0.5053], ["O", 0.1883, 0.5167, 0.5648], ["O", 0.4765, 0.054, 0.1237], ["O", 0.5597, 0.2365, 0.6781], ["Zn", 0.5728, 0.7722, 0.9592], ["Zn", 0.6092, 0.1427, 0.8024], ["O", 0.3252, 0.5497, 0.356], ["Zn", 0.4139, 0.8671, 0.3638], ["La", 0.8334, 0.159, 0.3033], ["Zn", 0.2601, 0.3708, 0.0958], ["O", 0.123, 0.9763, 0.6422], ["O", 0.2055, 0.513, 0.089], ["O", 0.5331, 0.2822, 0.1846], ["N", 0.5711, 0.5454, 0.291], ["Zn", 0.1287, 0.3017, 0.3068], ["O", 0.9354, 0.5901, 0.6334], ["La", 0.3717, 0.1732, 0.7264], ["O", 0.4559, 0.0132, 0.3957], ["O", 0.9412, 0.0163, 0.1088], ["O", 0.9273, 0.0684, 0.8342], ["O", 0.0972, 0.4654, 0.3013], ["O", 0.745, 0.1955, 0.1308], ["O", 0.6974, 0.0393, 0.7183], ["Zn", 0.6207, 0.9471, 0.3512], ["O", 0.2879, 0.9047, 0.7989], ["N", 0.4763, 0.0815, 0.8803], ["O", 0.5099, 0.8043, 0.8246], ["Zn", 0.1981, 0.903, 0.2864], ["La", 0.913, 0.4465, 0.3192], ["Zn", 0.6175, 0.5794, 0.6062], ["O", 0.3086, 0.1255, 0.5533], ["La", 0.8178, 0.8644, 0.042], ["O", 0.8065, 0.137, 0.5058], ["O", 0.5548, 0.8072, 0.3072], ["N", 0.3252, 0.284, 0.9772], ["O", 0.1338, 0.4071, 0.8419], ["Zn", 0.1777, 0.2692, 0.9066], ["Zn", 0.6789, 0.4849, 0.397], ["La", 0.1335, 0.3591, 0.6459], ["O", 0.7261, 0.0087, 0.9885], ["Zn", 0.1329, 0.7094, 0.802], ["La", 0.8649, 0.1725, 0.9894], ["La", 0.3866, 0.1559, 0.2842], ["La", 0.7501, 0.6922, 0.2703], ["N", 0.9211, 0.8297, 0.5304], ["O", 0.4875, 0.9884, 0.6518], ["N", 0.189, 0.2932, 0.4526], ["Zn", 0.371, 0.1336, 0.9941], ["La", 0.6372, 0.8536, 0.6822], ["Zn", 0.3854, 0.9934, 0.5352], ["N", 0.6583, 0.7166, 0.0749], ["Zn", 0.5796, 0.3475, 0.5573], ["N", 0.4878, 0.4759, 0.8224], ["N", 0.4835, 0.3154, 0.4351], ["Zn", 0.9442, 0.9347, 0.2493], ["Zn", 0.5791, 0.4377, 0.1832], ["O", 0.2558, 0.0251, 0.0408], ["La", 0.1116, 0.6285, 0.2201], ["Zn", 0.4253, 0.4585, 0.6762], ["O", 0.8041, 0.8646, 0.2295], ["O", 0.9581, 0.0254, 0.3778], ["Zn", 0.8314, 0.6991, 0.5285], ["Zn", 0.6151, 0.1119, 0.18], ["O", 0.1923, 0.1715, 0.7787], ["O", 0.0643, 0.8317, 0.2654], ["Zn", 0.8343, 0.485, 0.5618], ["Zn", 0.0201, 0.7934, 0.4165], ["Zn", 0.9781, 0.447, 0.8591], ["O", 0.243, 0.2577, 0.2015], ["N", 0.7994, 0.5842, 0.4241], ["O", 0.7428, 0.3433, 0.3418], ["Zn", 0.6349, 0.2825, 0.051], ["O", 0.2181, 0.0515, 0.3124], ["N", 0.261, 0.6565, 0.8749]]}, "structure_after_r2scan": {"lattice_angstrom": [[12.149, -0.039, 0.005], [-0.039, 12.483, 0.059], [0.005, 0.059, 12.355]], "sites_fractional": [["O", 0.3305, 0.3421, 0.6475], ["Zn", 0.605, 0.2666, 0.335], ["O", 0.9474, 0.392, 0.5134], ["Zn", 0.9562, 0.2007, 0.7616], ["Zn", 0.8494, 0.9655, 0.486], ["Zn", 0.4399, 0.9498, 0.805], ["La", 0.688, 0.3982, 0.8081], ["O", 0.716, 0.6957, 0.6461], ["N", 0.6449, 0.1061, 0.3319], ["Zn", 0.0647, 0.6199, 0.5605], ["Zn", 0.2087, 0.4523, 0.4187], ["Zn", 0.417, 0.3751, 0.9089], ["Zn", 0.455, 0.4667, 0.3728], ["Zn", 0.3431, 0.7834, 0.8996], ["O", 0.6329, 0.4396, 0.0382], ["O", 0.3248, 0.8279, 0.2375], ["La", 0.1129, 0.1176, 0.1446], ["O", 0.4625, 0.5769, 0.5805], ["La", 0.3025, 0.6594, 0.5114], ["O", 0.0162, 0.2009, 0.6229], ["O", 0.9918, 0.2529, 0.2437], ["Zn", 0.1705, 0.536, 0.9387], ["La", 0.1222, 0.0059, 0.844], ["Zn", 0.3382, 0.2821, 0.4943], ["La", 0.4722, 0.6951, 0.192], ["Zn", 0.3612, 0.9282, 0.1027], ["La", 0.1235, 0.0996, 0.4933], ["Zn", 0.8032, 0.9827, 0.8169], ["O", 0.0212, 0.5922, 0.8818], ["O", 0.6893, 0.927, 0.4995], ["Zn", 0.022, 0.8515, 0.6481], ["O", 0.1151, 0.6709, 0.415], ["La", 0.8713, 0.6817, 0.7916], ["O", 0.7738, 0.546, 0.8774], ["O", 0.4262, 0.8062, 0.0337], ["O", 0.0258, 0.8247, 0.8074], ["O", 0.6784, 0.2357, 0.9074], ["La", 0.6233, 0.1008, 0.5398], ["O", 0.0619, 0.1868, 0.9816], ["O", 0.8918, 0.3233, 0.8306], ["N", 0.6853, 0.4426, 0.6121], ["O", 0.7698, 0.8358, 0.8426], ["Zn", 0.6917, 0.5809, 0.0034], ["Zn", 0.5736, 0.0336, 0.9849], ["Zn", 0.892, 0.2566, 0.5402], ["Zn", 0.2436, 0.8672, 0.6495], ["O", 0.1562, 0.7331, 0.6419], ["Zn", 0.3843, 0.5775, 0.8428], ["O", 0.9247, 0.6061, 0.2175], ["O", 0.3241, 0.8481, 0.5045], ["O", 0.1864, 0.5174, 0.5649], ["O", 0.476, 0.0546, 0.1225], ["O", 0.5616, 0.2348, 0.6751], ["Zn", 0.5741, 0.772, 0.9577], ["Zn", 0.6104, 0.1417, 0.8003], ["O", 0.3239, 0.5513, 0.3556], ["Zn", 0.4149, 0.8664, 0.3637], ["La", 0.835, 0.1621, 0.3047], ["Zn", 0.2629, 0.3697, 0.0958], ["O", 0.126, 0.9746, 0.6405], ["O", 0.2071, 0.51, 0.0894], ["O", 0.5333, 0.2819, 0.1835], ["N", 0.5727, 0.545, 0.2884], ["Zn", 0.1289, 0.3018, 0.306], ["O", 0.9324, 0.5948, 0.6351], ["La", 0.3718, 0.1731, 0.7239], ["O", 0.4566, 0.0103, 0.3963], ["O", 0.9407, 0.0188, 0.1107], ["O", 0.93, 0.0669, 0.8355], ["O", 0.0993, 0.4627, 0.3014], ["O", 0.7448, 0.1971, 0.1299], ["O", 0.6981, 0.038, 0.7189], ["Zn", 0.6233, 0.9479, 0.3506], ["O", 0.2864, 0.9001, 0.7998], ["N", 0.4735, 0.0824, 0.8784], ["O", 0.5085, 0.8061, 0.8243], ["Zn", 0.1977, 0.9034, 0.2876], ["La", 0.9137, 0.4473, 0.3257], ["Zn", 0.6181, 0.5836, 0.6066], ["O", 0.3103, 0.1256, 0.5505], ["La", 0.8159, 0.8684, 0.0441], ["O", 0.8096, 0.1386, 0.5051], ["O", 0.5573, 0.8079, 0.3093], ["N", 0.3247, 0.2824, 0.9781], ["O", 0.1344, 0.4066, 0.8417], ["Zn", 0.1769, 0.2688, 0.9057], ["Zn", 0.6761, 0.4871, 0.4012], ["La", 0.132, 0.3601, 0.6453], ["O", 0.7247, 0.0093, 0.9865], ["Zn", 0.1336, 0.7055, 0.8009], ["La", 0.8647, 0.171, 0.9892], ["La", 0.387, 0.1531, 0.2841], ["La", 0.7541, 0.6884, 0.2687], ["N", 0.9228, 0.8316, 0.5285], ["O", 0.4842, 0.9899, 0.6526], ["N", 0.1852, 0.2941, 0.4534], ["Zn", 0.3696, 0.1335, 0.9938], ["La", 0.6363, 0.8561, 0.6821], ["Zn", 0.3823, 0.9915, 0.5341], ["N", 0.6597, 0.7142, 0.0733], ["Zn", 0.5778, 0.3483, 0.5564], ["N", 0.489, 0.4734, 0.8204], ["N", 0.4834, 0.3173, 0.4322], ["Zn", 0.9431, 0.9351, 0.2507], ["Zn", 0.5774, 0.4371, 0.1824], ["O", 0.2534, 0.0238, 0.0393], ["La", 0.1168, 0.625, 0.222], ["Zn", 0.4253, 0.4585, 0.6747], ["O", 0.802, 0.8634, 0.2313], ["O", 0.9583, 0.0267, 0.3759], ["Zn", 0.832, 0.702, 0.5279], ["Zn", 0.6153, 0.1144, 0.1804], ["O", 0.1889, 0.169, 0.7803], ["O", 0.0635, 0.831, 0.2641], ["Zn", 0.8328, 0.4892, 0.5648], ["Zn", 0.0218, 0.7938, 0.4151], ["Zn", 0.9777, 0.4475, 0.857], ["O", 0.2446, 0.2569, 0.2024], ["N", 0.7987, 0.5857, 0.4273], ["O", 0.7426, 0.3467, 0.3447], ["Zn", 0.6336, 0.2838, 0.0499], ["O", 0.2167, 0.0505, 0.3122], ["N", 0.2629, 0.6539, 0.875]]}, "run_times": ["r²SCAN and HSE06 on the channel's crystal in our DFT code (8 atoms): 8 s on 16 vCPUs (Intel Xeon).", "melt, quench and vibrations of the glass with PET-MAD, 6 runs (123 atoms): 1,294 to 2,253 s each on 4 vCPUs (Intel Xeon).", "r²SCAN relaxation of the glass in our DFT code, 6 runs (123 atoms): 204 to 698 s each on 16 vCPUs (AMD EPYC, Intel Xeon).", "levels of the glass in our DFT code, once with HSE06 and twice with dielectric-dependent PBE0, 6 runs (123 atoms): 551 to 966 s each on 16 vCPUs (AMD EPYC, Intel Xeon).", "melt and quench of the insulator on the channel with PET-MAD, 10 runs (295 atoms): 627 to 1,708 s each on 16 vCPUs (AMD EPYC, Intel Xeon).", "r²SCAN relaxation of the stack in our DFT code, 10 runs (391 atoms): 242 to 934 s each on 16 vCPUs (AMD EPYC, Intel Xeon)."]}